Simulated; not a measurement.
{"material": "amorphous Ti₀.₉Ta₀.₁O₂.₀₅ on GaN", "family": "amorphous insulators on GaN and silicon carbide", "design": {"channel": "GaN", "host": "Ti", "guest": "Ta", "share": 0.1, "nitrogen": 0}, "what": "one periodic stack of amorphous Ti₀.₉Ta₀.₁O₂.₀₅ and GaN(0001), with two interfaces", "formula": "Ga120Ta4Ti32H18N120O83", "method": "Quenched from the melt with the learned potential PET-MAD, and partly relaxed in r²SCAN with the channel's inner planes held. The barriers use this stack's line-up, HSE06 edges for the channel, and dielectric-dependent PBE0 edges for the vibrating glass. The channel is two mirrored halves, whose backs are capped with hydrogen and face each other across a gap.", "check_against_measurements": {"summary": "Barriers for holes were compared with 18 photoemission values from three groups, mostly of simple oxides on GaN. A change of insulator within one group's values was 0.63 eV off, against 1.03 eV for predicting no change, but among the metal oxides alone it was hardly better than predicting no change. Barriers for electrons failed the same check (1.6 eV off, no better than no change), and oxynitrides, the interface's own dipole and the other properties are unchecked.", "properties": {"barrier for holes": {"bar": "missed, with an error in a change of 0.63 eV, where 0.5 was allowed and predicting no change gives 1.03", "least_change_taken_as_resolved": "0.65 eV"}}, "failed": {"barrier for electrons": "an error in a change of 1.63 eV, against a bar of 0.50 and 1.60 for predicting no change"}}, "known_limit": "Against 12 measured cases on GaN and SiC, ten of this method's conduction edges were within about 0.8 eV, as often high as low. MgO's was about 3 eV too low, and that of an oxide of Al and Ti 1.5 eV too high. So a change in the barrier for electrons between insulators was no better than predicting none.", "caveats": ["By our own rule, a cell is partly crystallised if its cations' strongest Bragg peak is over half a perfect crystal's. Glassy ones have 0.15 to 0.4 of it, and some lie between.", "The hybrid's gaps of these glasses can miss those of real films by about 2 eV either way. Silica's is 9.9 eV against a measured 8.9 (Afanas'ev and Stesmans, 2000), and MgO's barriers on GaN are 2.3 eV for holes and 0.1 for electrons, against a measured 1.2 and 2.8 (Supardan and colleagues, 2019)."], "against_photoemission": "This very pair wasn't compared. In the check's TiO₂ on GaN, the insulator's conduction edge over the channel's valence edge is 0.53 eV above one group's measured value, and the barrier for holes is 0.34 eV above one group's measured value. This design may miss by another amount.", "quench_ps": 13.8, "partly_crystallised": false, "strongest_bragg_peak_of_the_cations": 0.269, "barriers_ev": {"electrons": 0.457, "holes": 1.044}, "r2scan_gap_at_one_k_point_ev": 2.384, "largest_force_left_ev_angstrom": 0.293, "structure_from_learned_potential": {"lattice_angstrom": [[9.567, 5.524, 0.0], [-9.567, 5.524, 0.0], [0.0, 0.0, 47.471]], "sites_fractional": [["Ga", 0.9961, 0.501, 0.5923], ["Ga", 0.167, 0.8369, 0.5888], ["Ga", 0.0032, 0.0066, 0.5881], ["Ga", 0.1645, 0.3358, 0.5912], ["Ga", 0.3337, 0.6676, 0.5879], ["Ga", 0.3332, 0.1716, 0.5927], ["Ga", 0.4954, 0.5009, 0.5903], ["Ga", 0.6674, 0.8311, 0.5914], ["Ga", 0.4961, 0.9968, 0.5902], ["Ga", 0.6654, 0.337, 0.591], ["Ga", 0.8347, 0.6688, 0.5882], ["Ga", 0.8271, 0.1623, 0.5949], ["N", 0.1634, 0.6666, 0.5771], ["N", 0.3332, 0.0062, 0.5773], ["N", 0.1703, 0.1736, 0.5768], ["N", 0.3303, 0.4995, 0.5762], ["N", 0.5038, 0.8335, 0.5765], ["N", 0.4983, 0.3353, 0.5773], ["N", 0.6646, 0.6641, 0.577], ["N", 0.8317, 0.0008, 0.578], ["N", 0.6641, 0.167, 0.5792], ["N", 0.832, 0.4999, 0.5766], ["N", 0.0014, 0.8379, 0.5758], ["N", 0.9932, 0.3308, 0.5794], ["Ga", 0.1653, 0.666, 0.5361], ["Ga", 0.3336, 0.0018, 0.5363], ["Ga", 0.1684, 0.1683, 0.5362], ["Ga", 0.3329, 0.4991, 0.5357], ["Ga", 0.5012, 0.8335, 0.5359], ["Ga", 0.4996, 0.3333, 0.5366], ["Ga", 0.6659, 0.6662, 0.5361], ["Ga", 0.8325, 0.0004, 0.5367], ["Ga", 0.6671, 0.167, 0.5373], ["Ga", 0.8332, 0.4995, 0.5361], ["Ga", 0.0004, 0.834, 0.5354], ["Ga", 0.9985, 0.3325, 0.5375], ["N", 0.0, 0.5, 0.5229], ["N", 0.1667, 0.8333, 0.5229], ["N", 0.0, 0.0, 0.5229], ["N", 0.1667, 0.3333, 0.5229], ["N", 0.3333, 0.6667, 0.5229], ["N", 0.3333, 0.1667, 0.5229], ["N", 0.5, 0.5, 0.5229], ["N", 0.6667, 0.8333, 0.5229], ["N", 0.5, 0.0, 0.5229], ["N", 0.6667, 0.3333, 0.5229], ["N", 0.8333, 0.6667, 0.5229], ["N", 0.8333, 0.1667, 0.5229], ["Ga", 0.0, 0.5, 0.4816], ["Ga", 0.1667, 0.8333, 0.4816], ["Ga", 0.0, 0.0, 0.4816], ["Ga", 0.1667, 0.3333, 0.4816], ["Ga", 0.3333, 0.6667, 0.4816], ["Ga", 0.3333, 0.1667, 0.4816], ["Ga", 0.5, 0.5, 0.4816], ["Ga", 0.6667, 0.8333, 0.4816], ["Ga", 0.5, 0.0, 0.4816], ["Ga", 0.6667, 0.3333, 0.4816], ["Ga", 0.8333, 0.6667, 0.4816], ["Ga", 0.8333, 0.1667, 0.4816], ["N", 0.1667, 0.6667, 0.4681], ["N", 0.3333, 1.0, 0.4681], ["N", 0.1667, 0.1667, 0.4681], ["N", 0.3333, 0.5, 0.4681], ["N", 0.5, 0.8333, 0.4681], ["N", 0.5, 0.3333, 0.4681], ["N", 0.6667, 0.6667, 0.4681], ["N", 0.8333, 1.0, 0.4681], ["N", 0.6667, 0.1667, 0.4681], ["N", 0.8333, 0.5, 0.4681], ["N", 0.0, 0.8333, 0.4681], ["N", 1.0, 0.3333, 0.4681], ["Ga", 0.1667, 0.6667, 0.4269], ["Ga", 0.3333, 1.0, 0.4269], ["Ga", 0.1667, 0.1667, 0.4269], ["Ga", 0.3333, 0.5, 0.4269], ["Ga", 0.5, 0.8333, 0.4269], ["Ga", 0.5, 0.3333, 0.4269], ["Ga", 0.6667, 0.6667, 0.4269], ["Ga", 0.8333, 1.0, 0.4269], ["Ga", 0.6667, 0.1667, 0.4269], ["Ga", 0.8333, 0.5, 0.4269], ["Ga", 0.0, 0.8333, 0.4269], ["Ga", 1.0, 0.3333, 0.4269], ["N", 0.0, 0.5, 0.4134], ["N", 0.1667, 0.8333, 0.4134], ["N", 0.0, 0.0, 0.4134], ["N", 0.1667, 0.3333, 0.4134], ["N", 0.3333, 0.6667, 0.4134], ["N", 0.3333, 0.1667, 0.4134], ["N", 0.5, 0.5, 0.4134], ["N", 0.6667, 0.8333, 0.4134], ["N", 0.5, 0.0, 0.4134], ["N", 0.6667, 0.3333, 0.4134], ["N", 0.8333, 0.6667, 0.4134], ["N", 0.8333, 0.1667, 0.4134], ["Ga", 0.0, 0.5, 0.3722], ["Ga", 0.1667, 0.8333, 0.3722], ["Ga", 0.0, 0.0, 0.3722], ["Ga", 0.1667, 0.3333, 0.3722], ["Ga", 0.3333, 0.6667, 0.3722], ["Ga", 0.3333, 0.1667, 0.3722], ["Ga", 0.5, 0.5, 0.3722], ["Ga", 0.6667, 0.8333, 0.3722], ["Ga", 0.5, 0.0, 0.3722], ["Ga", 0.6667, 0.3333, 0.3722], ["Ga", 0.8333, 0.6667, 0.3722], ["Ga", 0.8333, 0.1667, 0.3722], ["N", 0.1667, 0.6667, 0.3587], ["N", 0.3333, 1.0, 0.3587], ["N", 0.1667, 0.1667, 0.3587], ["N", 0.3333, 0.5, 0.3587], ["N", 0.5, 0.8333, 0.3587], ["N", 0.5, 0.3333, 0.3587], ["N", 0.6667, 0.6667, 0.3587], ["N", 0.8333, 1.0, 0.3587], ["N", 0.6667, 0.1667, 0.3587], ["N", 0.8333, 0.5, 0.3587], ["N", 0.0, 0.8333, 0.3587], ["N", 1.0, 0.3333, 0.3587], ["H", 0.3333, 1.0, 0.3372], ["H", 0.1667, 0.1667, 0.3372], ["H", 0.3333, 0.5, 0.3372], ["H", 0.5, 0.8333, 0.3372], ["H", 0.6667, 0.6667, 0.3372], ["H", 0.6667, 0.1667, 0.3372], ["H", 0.8333, 0.5, 0.3372], ["H", 0.0, 0.8333, 0.3372], ["H", 1.0, 0.3333, 0.3372], ["Ga", 0.9955, 0.5, 0.001], ["Ga", 0.1649, 0.8341, 0.0014], ["Ga", 0.9959, 0.9978, 0.0009], ["Ga", 0.166, 0.3336, 0.001], ["Ga", 0.3299, 0.6662, 0.0016], ["Ga", 0.3339, 0.1694, 0.9995], ["Ga", 0.501, 0.5048, 0.9999], ["Ga", 0.6649, 0.8393, 0.0004], ["Ga", 0.4989, 0.0041, 0.9988], ["Ga", 0.6666, 0.3349, 0.0004], ["Ga", 0.8284, 0.6665, 0.9993], ["Ga", 0.8315, 0.1686, 0.9996], ["N", 0.1635, 0.6654, 0.0143], ["N", 0.332, 0.0017, 0.0133], ["N", 0.1654, 0.1655, 0.0129], ["N", 0.3329, 0.5013, 0.0143], ["N", 0.494, 0.8351, 0.0133], ["N", 0.5002, 0.3379, 0.0132], ["N", 0.665, 0.6725, 0.0134], ["N", 0.8329, 0.004, 0.0141], ["N", 0.6649, 0.1675, 0.014], ["N", 0.8307, 0.5019, 0.0139], ["N", 0.9965, 0.8303, 0.0136], ["N", 0.9989, 0.3341, 0.0133], ["Ga", 0.1663, 0.6663, 0.0551], ["Ga", 0.334, 0.0005, 0.0544], ["Ga", 0.1669, 0.1663, 0.0545], ["Ga", 0.3338, 0.5003, 0.055], ["Ga", 0.4994, 0.8341, 0.0545], ["Ga", 0.5003, 0.3341, 0.0544], ["Ga", 0.6665, 0.6676, 0.0545], ["Ga", 0.8333, 0.0008, 0.0548], ["Ga", 0.6664, 0.1665, 0.0546], ["Ga", 0.8328, 0.5003, 0.0547], ["Ga", 0.9992, 0.8323, 0.0547], ["Ga", 0.9996, 0.3331, 0.0546], ["N", 0.0, 0.5, 0.0682], ["N", 0.1667, 0.8333, 0.0682], ["N", 0.0, 0.0, 0.0682], ["N", 0.1667, 0.3333, 0.0682], ["N", 0.3333, 0.6667, 0.0682], ["N", 0.3333, 0.1667, 0.0682], ["N", 0.5, 0.5, 0.0682], ["N", 0.6667, 0.8333, 0.0682], ["N", 0.5, 0.0, 0.0682], ["N", 0.6667, 0.3333, 0.0682], ["N", 0.8333, 0.6667, 0.0682], ["N", 0.8333, 0.1667, 0.0682], ["Ga", 0.0, 0.5, 0.1094], ["Ga", 0.1667, 0.8333, 0.1094], ["Ga", 0.0, 0.0, 0.1094], ["Ga", 0.1667, 0.3333, 0.1094], ["Ga", 0.3333, 0.6667, 0.1094], ["Ga", 0.3333, 0.1667, 0.1094], ["Ga", 0.5, 0.5, 0.1094], ["Ga", 0.6667, 0.8333, 0.1094], ["Ga", 0.5, 0.0, 0.1094], ["Ga", 0.6667, 0.3333, 0.1094], ["Ga", 0.8333, 0.6667, 0.1094], ["Ga", 0.8333, 0.1667, 0.1094], ["N", 0.1667, 0.6667, 0.1229], ["N", 0.3333, 1.0, 0.1229], ["N", 0.1667, 0.1667, 0.1229], ["N", 0.3333, 0.5, 0.1229], ["N", 0.5, 0.8333, 0.1229], ["N", 0.5, 0.3333, 0.1229], ["N", 0.6667, 0.6667, 0.1229], ["N", 0.8333, 1.0, 0.1229], ["N", 0.6667, 0.1667, 0.1229], ["N", 0.8333, 0.5, 0.1229], ["N", 0.0, 0.8333, 0.1229], ["N", 1.0, 0.3333, 0.1229], ["Ga", 0.1667, 0.6667, 0.1641], ["Ga", 0.3333, 1.0, 0.1641], ["Ga", 0.1667, 0.1667, 0.1641], ["Ga", 0.3333, 0.5, 0.1641], ["Ga", 0.5, 0.8333, 0.1641], ["Ga", 0.5, 0.3333, 0.1641], ["Ga", 0.6667, 0.6667, 0.1641], ["Ga", 0.8333, 1.0, 0.1641], ["Ga", 0.6667, 0.1667, 0.1641], ["Ga", 0.8333, 0.5, 0.1641], ["Ga", 0.0, 0.8333, 0.1641], ["Ga", 1.0, 0.3333, 0.1641], ["N", 0.0, 0.5, 0.1776], ["N", 0.1667, 0.8333, 0.1776], ["N", 0.0, 0.0, 0.1776], ["N", 0.1667, 0.3333, 0.1776], ["N", 0.3333, 0.6667, 0.1776], ["N", 0.3333, 0.1667, 0.1776], ["N", 0.5, 0.5, 0.1776], ["N", 0.6667, 0.8333, 0.1776], ["N", 0.5, 0.0, 0.1776], ["N", 0.6667, 0.3333, 0.1776], ["N", 0.8333, 0.6667, 0.1776], ["N", 0.8333, 0.1667, 0.1776], ["Ga", 0.0, 0.5, 0.2188], ["Ga", 0.1667, 0.8333, 0.2188], ["Ga", 0.0, 0.0, 0.2188], ["Ga", 0.1667, 0.3333, 0.2188], ["Ga", 0.3333, 0.6667, 0.2188], ["Ga", 0.3333, 0.1667, 0.2188], ["Ga", 0.5, 0.5, 0.2188], ["Ga", 0.6667, 0.8333, 0.2188], ["Ga", 0.5, 0.0, 0.2188], ["Ga", 0.6667, 0.3333, 0.2188], ["Ga", 0.8333, 0.6667, 0.2188], ["Ga", 0.8333, 0.1667, 0.2188], ["N", 0.1667, 0.6667, 0.2323], ["N", 0.3333, 1.0, 0.2323], ["N", 0.1667, 0.1667, 0.2323], ["N", 0.3333, 0.5, 0.2323], ["N", 0.5, 0.8333, 0.2323], ["N", 0.5, 0.3333, 0.2323], ["N", 0.6667, 0.6667, 0.2323], ["N", 0.8333, 1.0, 0.2323], ["N", 0.6667, 0.1667, 0.2323], ["N", 0.8333, 0.5, 0.2323], ["N", 0.0, 0.8333, 0.2323], ["N", 1.0, 0.3333, 0.2323], ["H", 0.3333, 1.0, 0.2538], ["H", 0.1667, 0.1667, 0.2538], ["H", 0.3333, 0.5, 0.2538], ["H", 0.5, 0.8333, 0.2538], ["H", 0.6667, 0.6667, 0.2538], ["H", 0.6667, 0.1667, 0.2538], ["H", 0.8333, 0.5, 0.2538], ["H", 0.0, 0.8333, 0.2538], ["H", 1.0, 0.3333, 0.2538], ["O", 0.8233, 0.6537, 0.772], ["Ti", 0.5088, 0.3583, 0.6484], ["O", 0.1313, 0.7143, 0.7628], ["Ti", 0.8116, 0.26, 0.7881], ["O", 0.872, 0.8432, 0.6715], ["O", 0.0438, 0.0227, 0.6262], ["O", 0.1266, 0.0034, 0.856], ["O", 0.3932, 0.7393, 0.8629], ["O", 0.4413, 0.9269, 0.6256], ["O", 0.8076, 0.7757, 0.9124], ["O", 0.7868, 0.1153, 0.6324], ["O", 0.4002, 0.0526, 0.9091], ["O", 0.7117, 0.7762, 0.8151], ["O", 0.1735, 0.8117, 0.9629], ["Ti", 0.0253, 0.8511, 0.7037], ["O", 0.6546, 0.8891, 0.9641], ["O", 0.1677, 0.4859, 0.8327], ["Ti", 0.0143, 0.8594, 0.6455], ["O", 0.1941, 0.8929, 0.7185], ["Ta", 0.7014, 0.3521, 0.8428], ["O", 0.9679, 0.9613, 0.9636], ["O", 0.011, 0.7188, 0.672], ["O", 0.9859, 0.3703, 0.9158], ["O", 0.0574, 0.1514, 0.9186], ["O", 0.7639, 0.5335, 0.8253], ["Ti", 0.3689, 0.841, 0.8905], ["Ti", 0.6697, 0.4707, 0.7019], ["O", 0.4111, 0.0056, 0.7609], ["O", 0.6847, 0.1747, 0.8554], ["Ti", 0.1653, 0.8982, 0.8336], ["O", 0.8789, 0.698, 0.626], ["O", 0.6505, 0.8832, 0.6821], ["Ti", 0.153, 0.6641, 0.9459], ["O", 0.6751, 0.3316, 0.9617], ["O", 0.5375, 0.3753, 0.9195], ["O", 0.5376, 0.8788, 0.9096], ["Ti", 0.2852, 0.8449, 0.7428], ["O", 0.0986, 0.9363, 0.913], ["O", 0.9271, 0.9041, 0.7266], ["Ti", 0.0298, 0.5246, 0.8265], ["O", 0.6843, 0.2017, 0.9188], ["O", 0.8141, 0.4397, 0.6856], ["O", 0.2857, 0.4361, 0.9068], ["O", 0.3889, 0.7686, 0.7292], ["O", 0.3517, 0.2059, 0.6317], ["O", 0.6565, 0.3678, 0.6292], ["Ti", 0.6794, 0.0273, 0.9415], ["Ti", 0.8121, 0.3196, 0.7196], ["Ta", 0.4476, 0.4152, 0.8866], ["O", 0.9656, 0.5027, 0.6304], ["O", 0.7039, 0.388, 0.7335], ["Ta", 0.3131, 0.5012, 0.6547], ["O", 0.7959, 0.9907, 0.9164], ["O", 0.1111, 0.7031, 0.8314], ["O", 0.9186, 0.6748, 0.7241], ["O", 0.4887, 0.5264, 0.9611], ["O", 0.9778, 0.4632, 0.732], ["O", 0.5174, 0.326, 0.6857], ["Ti", 0.7953, 0.0716, 0.6687], ["O", 0.7237, 0.9219, 0.8631], ["Ti", 0.4466, 0.7648, 0.6938], ["O", 0.6933, 0.5639, 0.6645], ["Ti", 0.9552, 0.9592, 0.9272], ["Ti", 0.8328, 0.3615, 0.9346], ["O", 0.2787, 0.3385, 0.675], ["Ti", 0.9553, 0.5871, 0.7534], ["O", 0.3148, 0.6471, 0.6263], ["O", 0.786, 0.2061, 0.7531], ["O", 0.6695, 0.8018, 0.7597], ["O", 0.4638, 0.4902, 0.6297], ["O", 0.0005, 0.8412, 0.8127], ["O", 0.1697, 0.8387, 0.6284], ["Ti", 0.3288, 0.4938, 0.9452], ["Ti", 0.0801, 0.2945, 0.9], ["O", 0.2982, 0.6383, 0.961], ["Ti", 0.7821, 0.7447, 0.7416], ["Ti", 0.6718, 0.8294, 0.8965], ["Ti", 0.5971, 0.8078, 0.7933], ["O", 0.6433, 0.2506, 0.8044], ["O", 0.4274, 0.6635, 0.8031], ["Ti", 0.354, 0.5985, 0.838], ["O", 0.9708, 0.2132, 0.8682], ["O", 0.9916, 0.5117, 0.9616], ["Ti", 0.4848, 0.0594, 0.7952], ["O", 0.7741, 0.1824, 0.6925], ["O", 0.657, 0.6213, 0.7172], ["O", 0.1332, 0.0041, 0.6741], ["O", 0.2222, 0.7114, 0.9102], ["O", 0.5685, 0.6114, 0.9013], ["O", 0.8538, 0.1641, 0.8132], ["O", 0.172, 0.343, 0.63], ["Ti", 0.7135, 0.5854, 0.9278], ["O", 0.3304, 0.0133, 0.8144], ["O", 0.821, 0.1822, 0.9609], ["Ti", 0.6832, 0.7396, 0.663], ["Ti", 0.3035, 0.8, 0.6456], ["O", 0.3696, 0.1765, 0.9616], ["Ti", 0.8716, 0.5529, 0.6539], ["Ti", 0.1457, 0.1669, 0.6578], ["O", 0.4879, 0.627, 0.6754], ["Ti", 0.2326, 0.0334, 0.8885], ["O", 0.4179, 0.4895, 0.8522], ["O", 0.5714, 0.9604, 0.8006], ["O", 0.304, 0.2275, 0.8861], ["O", 0.9329, 0.4545, 0.7903], ["O", 0.5213, 0.0404, 0.9598], ["O", 0.2638, 0.6175, 0.6762], ["Ta", 0.5072, 0.1917, 0.9369], ["O", 0.8161, 0.5039, 0.9171], ["O", 0.3973, 0.881, 0.6781], ["O", 0.892, 0.4308, 0.8527], ["O", 0.2774, 0.9072, 0.8675], ["Ti", 0.8262, 0.7046, 0.8093], ["O", 0.5724, 0.3664, 0.8645], ["O", 0.1946, 0.3522, 0.9626], ["Ti", 0.8071, 0.1097, 0.8511], ["O", 0.6732, 0.7946, 0.6289], ["O", 0.7799, 0.6378, 0.9619], ["O", 0.9872, 0.1423, 0.6718]]}, "structure_after_r2scan": {"lattice_angstrom": [[9.567, 5.524, 0.0], [-9.567, 5.524, 0.0], [0.0, 0.0, 47.471]], "sites_fractional": [["Ga", 0.996, 0.4995, 0.5926], ["Ga", 0.1654, 0.8345, 0.5892], ["Ga", 0.0047, 0.0046, 0.5885], ["Ga", 0.1649, 0.3337, 0.5913], ["Ga", 0.3335, 0.6651, 0.5894], ["Ga", 0.3332, 0.1686, 0.5918], ["Ga", 0.4971, 0.4996, 0.5903], ["Ga", 0.6654, 0.8288, 0.5899], ["Ga", 0.4976, 0.998, 0.5898], ["Ga", 0.6668, 0.336, 0.5909], ["Ga", 0.8343, 0.6673, 0.5887], ["Ga", 0.8285, 0.1585, 0.5953], ["N", 0.1645, 0.6648, 0.5776], ["N", 0.3324, 0.003, 0.5771], ["N", 0.1703, 0.1721, 0.5767], ["N", 0.3311, 0.499, 0.5769], ["N", 0.5006, 0.832, 0.5766], ["N", 0.4995, 0.3336, 0.5773], ["N", 0.6653, 0.6621, 0.5765], ["N", 0.8329, 0.9983, 0.5781], ["N", 0.6674, 0.1667, 0.5793], ["N", 0.8329, 0.4997, 0.5768], ["N", 0.0007, 0.8355, 0.576], ["N", 0.9937, 0.3292, 0.5798], ["Ga", 0.1658, 0.6658, 0.5365], ["Ga", 0.3333, 0.0011, 0.5362], ["Ga", 0.1683, 0.1682, 0.5361], ["Ga", 0.333, 0.4995, 0.5361], ["Ga", 0.5001, 0.833, 0.536], ["Ga", 0.4999, 0.3333, 0.5365], ["Ga", 0.6662, 0.6656, 0.5359], ["Ga", 0.8331, 0.0004, 0.5367], ["Ga", 0.6677, 0.1671, 0.5373], ["Ga", 0.8334, 0.4997, 0.5362], ["Ga", 0.0002, 0.8336, 0.5355], ["Ga", 0.9985, 0.3324, 0.5377], ["N", 0.0, 0.5, 0.5229], ["N", 0.1667, 0.8333, 0.5229], ["N", 0.0, 0.0, 0.5229], ["N", 0.1667, 0.3333, 0.5229], ["N", 0.3333, 0.6667, 0.5229], ["N", 0.3333, 0.1667, 0.5229], ["N", 0.5, 0.5, 0.5229], ["N", 0.6667, 0.8333, 0.5229], ["N", 0.5, 0.0, 0.5229], ["N", 0.6667, 0.3333, 0.5229], ["N", 0.8333, 0.6667, 0.5229], ["N", 0.8333, 0.1667, 0.5229], ["Ga", 0.0, 0.5, 0.4816], ["Ga", 0.1667, 0.8333, 0.4816], ["Ga", 0.0, 0.0, 0.4816], ["Ga", 0.1667, 0.3333, 0.4816], ["Ga", 0.3333, 0.6667, 0.4816], ["Ga", 0.3333, 0.1667, 0.4816], ["Ga", 0.5, 0.5, 0.4816], ["Ga", 0.6667, 0.8333, 0.4816], ["Ga", 0.5, 0.0, 0.4816], ["Ga", 0.6667, 0.3333, 0.4816], ["Ga", 0.8333, 0.6667, 0.4816], ["Ga", 0.8333, 0.1667, 0.4816], ["N", 0.1667, 0.6667, 0.4681], ["N", 0.3333, 1.0, 0.4681], ["N", 0.1667, 0.1667, 0.4681], ["N", 0.3333, 0.5, 0.4681], ["N", 0.5, 0.8333, 0.4681], ["N", 0.5, 0.3333, 0.4681], ["N", 0.6667, 0.6667, 0.4681], ["N", 0.8333, 1.0, 0.4681], ["N", 0.6667, 0.1667, 0.4681], ["N", 0.8333, 0.5, 0.4681], ["N", 0.0, 0.8333, 0.4681], ["N", 1.0, 0.3333, 0.4681], ["Ga", 0.1667, 0.6667, 0.4269], ["Ga", 0.3333, 1.0, 0.4269], ["Ga", 0.1667, 0.1667, 0.4269], ["Ga", 0.3333, 0.5, 0.4269], ["Ga", 0.5, 0.8333, 0.4269], ["Ga", 0.5, 0.3333, 0.4269], ["Ga", 0.6667, 0.6667, 0.4269], ["Ga", 0.8333, 1.0, 0.4269], ["Ga", 0.6667, 0.1667, 0.4269], ["Ga", 0.8333, 0.5, 0.4269], ["Ga", 0.0, 0.8333, 0.4269], ["Ga", 1.0, 0.3333, 0.4269], ["N", 0.0, 0.5, 0.4134], ["N", 0.1667, 0.8333, 0.4134], ["N", 0.0, 0.0, 0.4134], ["N", 0.1667, 0.3333, 0.4134], ["N", 0.3333, 0.6667, 0.4134], ["N", 0.3333, 0.1667, 0.4134], ["N", 0.5, 0.5, 0.4134], ["N", 0.6667, 0.8333, 0.4134], ["N", 0.5, 0.0, 0.4134], ["N", 0.6667, 0.3333, 0.4134], ["N", 0.8333, 0.6667, 0.4134], ["N", 0.8333, 0.1667, 0.4134], ["Ga", 0.0, 0.5, 0.3722], ["Ga", 0.1667, 0.8333, 0.3722], ["Ga", 0.0, 0.0, 0.3722], ["Ga", 0.1667, 0.3333, 0.3722], ["Ga", 0.3333, 0.6667, 0.3722], ["Ga", 0.3333, 0.1667, 0.3722], ["Ga", 0.5, 0.5, 0.3722], ["Ga", 0.6667, 0.8333, 0.3722], ["Ga", 0.5, 0.0, 0.3722], ["Ga", 0.6667, 0.3333, 0.3722], ["Ga", 0.8333, 0.6667, 0.3722], ["Ga", 0.8333, 0.1667, 0.3722], ["N", 0.1667, 0.6667, 0.3587], ["N", 0.3333, 1.0, 0.3587], ["N", 0.1667, 0.1667, 0.3587], ["N", 0.3333, 0.5, 0.3587], ["N", 0.5, 0.8333, 0.3587], ["N", 0.5, 0.3333, 0.3587], ["N", 0.6667, 0.6667, 0.3587], ["N", 0.8333, 1.0, 0.3587], ["N", 0.6667, 0.1667, 0.3587], ["N", 0.8333, 0.5, 0.3587], ["N", 0.0, 0.8333, 0.3587], ["N", 1.0, 0.3333, 0.3587], ["H", 0.3333, 1.0, 0.3372], ["H", 0.1667, 0.1667, 0.3372], ["H", 0.3333, 0.5, 0.3372], ["H", 0.5, 0.8333, 0.3372], ["H", 0.6667, 0.6667, 0.3372], ["H", 0.6667, 0.1667, 0.3372], ["H", 0.8333, 0.5, 0.3372], ["H", 0.0, 0.8333, 0.3372], ["H", 1.0, 0.3333, 0.3372], ["Ga", 0.999, 0.4987, 0.0014], ["Ga", 0.1675, 0.8322, 0.0004], ["Ga", 0.9989, 0.9956, 0.0007], ["Ga", 0.169, 0.3334, 0.0009], ["Ga", 0.3329, 0.6651, 0.0021], ["Ga", 0.3384, 0.1688, 0.0], ["Ga", 0.5033, 0.5039, 0.0004], ["Ga", 0.6676, 0.8374, 0.0006], ["Ga", 0.5028, 0.0025, 0.9989], ["Ga", 0.6719, 0.3352, 0.0006], ["Ga", 0.8312, 0.6656, 0.9992], ["Ga", 0.8346, 0.1668, 0.0], ["N", 0.1664, 0.665, 0.0144], ["N", 0.3347, 0.9995, 0.013], ["N", 0.1684, 0.1646, 0.0126], ["N", 0.3353, 0.5002, 0.0147], ["N", 0.4977, 0.8344, 0.0135], ["N", 0.5048, 0.3378, 0.0134], ["N", 0.6684, 0.6714, 0.0135], ["N", 0.8364, 0.0023, 0.014], ["N", 0.6682, 0.1664, 0.0141], ["N", 0.8352, 0.5022, 0.014], ["N", 0.9998, 0.8287, 0.0136], ["N", 0.0016, 0.3327, 0.0135], ["Ga", 0.1665, 0.6665, 0.0551], ["Ga", 0.334, 0.9998, 0.0543], ["Ga", 0.167, 0.1662, 0.0543], ["Ga", 0.3339, 0.5001, 0.0552], ["Ga", 0.4998, 0.8341, 0.0546], ["Ga", 0.501, 0.3343, 0.0545], ["Ga", 0.6671, 0.6675, 0.0545], ["Ga", 0.8337, 0.0006, 0.0548], ["Ga", 0.6667, 0.1664, 0.0546], ["Ga", 0.8334, 0.5006, 0.0548], ["Ga", 0.9996, 0.832, 0.0545], ["Ga", 0.9999, 0.333, 0.0547], ["N", 0.0, 0.5, 0.0682], ["N", 0.1667, 0.8333, 0.0682], ["N", 0.0, 0.0, 0.0682], ["N", 0.1667, 0.3333, 0.0682], ["N", 0.3333, 0.6667, 0.0682], ["N", 0.3333, 0.1667, 0.0682], ["N", 0.5, 0.5, 0.0682], ["N", 0.6667, 0.8333, 0.0682], ["N", 0.5, 0.0, 0.0682], ["N", 0.6667, 0.3333, 0.0682], ["N", 0.8333, 0.6667, 0.0682], ["N", 0.8333, 0.1667, 0.0682], ["Ga", 0.0, 0.5, 0.1094], ["Ga", 0.1667, 0.8333, 0.1094], ["Ga", 0.0, 0.0, 0.1094], ["Ga", 0.1667, 0.3333, 0.1094], ["Ga", 0.3333, 0.6667, 0.1094], ["Ga", 0.3333, 0.1667, 0.1094], ["Ga", 0.5, 0.5, 0.1094], ["Ga", 0.6667, 0.8333, 0.1094], ["Ga", 0.5, 0.0, 0.1094], ["Ga", 0.6667, 0.3333, 0.1094], ["Ga", 0.8333, 0.6667, 0.1094], ["Ga", 0.8333, 0.1667, 0.1094], ["N", 0.1667, 0.6667, 0.1229], ["N", 0.3333, 1.0, 0.1229], ["N", 0.1667, 0.1667, 0.1229], ["N", 0.3333, 0.5, 0.1229], ["N", 0.5, 0.8333, 0.1229], ["N", 0.5, 0.3333, 0.1229], ["N", 0.6667, 0.6667, 0.1229], ["N", 0.8333, 1.0, 0.1229], ["N", 0.6667, 0.1667, 0.1229], ["N", 0.8333, 0.5, 0.1229], ["N", 0.0, 0.8333, 0.1229], ["N", 1.0, 0.3333, 0.1229], ["Ga", 0.1667, 0.6667, 0.1641], ["Ga", 0.3333, 1.0, 0.1641], ["Ga", 0.1667, 0.1667, 0.1641], ["Ga", 0.3333, 0.5, 0.1641], ["Ga", 0.5, 0.8333, 0.1641], ["Ga", 0.5, 0.3333, 0.1641], ["Ga", 0.6667, 0.6667, 0.1641], ["Ga", 0.8333, 1.0, 0.1641], ["Ga", 0.6667, 0.1667, 0.1641], ["Ga", 0.8333, 0.5, 0.1641], ["Ga", 0.0, 0.8333, 0.1641], ["Ga", 1.0, 0.3333, 0.1641], ["N", 0.0, 0.5, 0.1776], ["N", 0.1667, 0.8333, 0.1776], ["N", 0.0, 0.0, 0.1776], ["N", 0.1667, 0.3333, 0.1776], ["N", 0.3333, 0.6667, 0.1776], ["N", 0.3333, 0.1667, 0.1776], ["N", 0.5, 0.5, 0.1776], ["N", 0.6667, 0.8333, 0.1776], ["N", 0.5, 0.0, 0.1776], ["N", 0.6667, 0.3333, 0.1776], ["N", 0.8333, 0.6667, 0.1776], ["N", 0.8333, 0.1667, 0.1776], ["Ga", 0.0, 0.5, 0.2188], ["Ga", 0.1667, 0.8333, 0.2188], ["Ga", 0.0, 0.0, 0.2188], ["Ga", 0.1667, 0.3333, 0.2188], ["Ga", 0.3333, 0.6667, 0.2188], ["Ga", 0.3333, 0.1667, 0.2188], ["Ga", 0.5, 0.5, 0.2188], ["Ga", 0.6667, 0.8333, 0.2188], ["Ga", 0.5, 0.0, 0.2188], ["Ga", 0.6667, 0.3333, 0.2188], ["Ga", 0.8333, 0.6667, 0.2188], ["Ga", 0.8333, 0.1667, 0.2188], ["N", 0.1667, 0.6667, 0.2323], ["N", 0.3333, 1.0, 0.2323], ["N", 0.1667, 0.1667, 0.2323], ["N", 0.3333, 0.5, 0.2323], ["N", 0.5, 0.8333, 0.2323], ["N", 0.5, 0.3333, 0.2323], ["N", 0.6667, 0.6667, 0.2323], ["N", 0.8333, 1.0, 0.2323], ["N", 0.6667, 0.1667, 0.2323], ["N", 0.8333, 0.5, 0.2323], ["N", 0.0, 0.8333, 0.2323], ["N", 1.0, 0.3333, 0.2323], ["H", 0.3333, 1.0, 0.2538], ["H", 0.1667, 0.1667, 0.2538], ["H", 0.3333, 0.5, 0.2538], ["H", 0.5, 0.8333, 0.2538], ["H", 0.6667, 0.6667, 0.2538], ["H", 0.6667, 0.1667, 0.2538], ["H", 0.8333, 0.5, 0.2538], ["H", 0.0, 0.8333, 0.2538], ["H", 1.0, 0.3333, 0.2538], ["O", 0.8564, 0.6239, 0.7736], ["Ti", 0.507, 0.3475, 0.6478], ["O", 0.1823, 0.7054, 0.7654], ["Ti", 0.8439, 0.2513, 0.7895], ["O", 0.8567, 0.868, 0.6652], ["O", 0.0554, 0.0202, 0.6262], ["O", 0.1721, 0.9959, 0.8524], ["O", 0.4147, 0.6994, 0.8614], ["O", 0.4602, 0.9539, 0.627], ["O", 0.8258, 0.769, 0.9123], ["O", 0.8015, 0.1033, 0.633], ["O", 0.4186, 0.0801, 0.909], ["O", 0.7338, 0.7454, 0.8184], ["O", 0.1742, 0.8043, 0.9619], ["Ti", 0.0667, 0.8449, 0.7057], ["O", 0.6603, 0.8809, 0.9639], ["O", 0.1868, 0.4408, 0.8339], ["Ti", 0.0013, 0.8541, 0.6472], ["O", 0.2335, 0.9023, 0.7228], ["Ta", 0.718, 0.3233, 0.8458], ["O", 0.9727, 0.9456, 0.9637], ["O", 0.9956, 0.7162, 0.6735], ["O", 0.0036, 0.3597, 0.9158], ["O", 0.0705, 0.1479, 0.9227], ["O", 0.767, 0.4965, 0.8268], ["Ti", 0.3773, 0.7902, 0.8883], ["Ti", 0.6684, 0.4322, 0.7019], ["O", 0.4596, 0.9966, 0.7627], ["O", 0.7057, 0.1465, 0.8573], ["Ti", 0.1989, 0.8661, 0.8361], ["O", 0.8668, 0.6928, 0.6271], ["O", 0.6382, 0.8643, 0.6804], ["Ti", 0.1575, 0.6552, 0.9457], ["O", 0.6941, 0.3294, 0.9623], ["O", 0.5564, 0.3758, 0.921], ["O", 0.5436, 0.8566, 0.9086], ["Ti", 0.3248, 0.8419, 0.7448], ["O", 0.1122, 0.936, 0.9111], ["O", 0.9428, 0.8794, 0.7233], ["Ti", 0.0577, 0.4953, 0.8305], ["O", 0.6979, 0.1942, 0.9196], ["O", 0.8245, 0.4294, 0.6862], ["O", 0.307, 0.4319, 0.9072], ["O", 0.4218, 0.7629, 0.7297], ["O", 0.352, 0.1966, 0.6308], ["O", 0.6623, 0.3656, 0.6294], ["Ti", 0.6901, 0.0192, 0.9411], ["Ti", 0.818, 0.2881, 0.721], ["Ta", 0.4638, 0.3989, 0.8869], ["O", 0.9657, 0.5052, 0.6306], ["O", 0.6821, 0.3224, 0.7305], ["Ta", 0.3107, 0.4868, 0.6556], ["O", 0.8046, 0.9795, 0.9164], ["O", 0.1593, 0.6719, 0.837], ["O", 0.9718, 0.6737, 0.728], ["O", 0.4895, 0.5244, 0.9619], ["O", 0.9798, 0.4383, 0.7355], ["O", 0.5165, 0.2981, 0.6837], ["Ti", 0.8103, 0.0478, 0.6682], ["O", 0.7449, 0.9011, 0.863], ["Ti", 0.4467, 0.745, 0.693], ["O", 0.6928, 0.5519, 0.6666], ["Ti", 0.9678, 0.9534, 0.9272], ["Ti", 0.8505, 0.3509, 0.9343], ["O", 0.2973, 0.3261, 0.6736], ["Ti", 0.0008, 0.5809, 0.757], ["O", 0.3189, 0.6533, 0.6289], ["O", 0.8037, 0.1854, 0.7553], ["O", 0.7136, 0.7777, 0.7623], ["O", 0.4699, 0.4848, 0.6295], ["O", 0.0196, 0.7844, 0.8187], ["O", 0.1654, 0.833, 0.6286], ["Ti", 0.3353, 0.4956, 0.9451], ["Ti", 0.1016, 0.284, 0.9008], ["O", 0.3052, 0.64, 0.9623], ["Ti", 0.8175, 0.7169, 0.7423], ["Ti", 0.686, 0.8121, 0.8961], ["Ti", 0.6278, 0.7776, 0.7945], ["O", 0.6715, 0.2262, 0.807], ["O", 0.4526, 0.6323, 0.8013], ["Ti", 0.3743, 0.5614, 0.8354], ["O", 0.9908, 0.1908, 0.87], ["O", 0.0026, 0.5012, 0.962], ["Ti", 0.523, 0.032, 0.7979], ["O", 0.7856, 0.1551, 0.6936], ["O", 0.6821, 0.5834, 0.7219], ["O", 0.134, 0.9888, 0.675], ["O", 0.2311, 0.6721, 0.9103], ["O", 0.5882, 0.6006, 0.8998], ["O", 0.8851, 0.1548, 0.8144], ["O", 0.173, 0.3389, 0.6302], ["Ti", 0.7323, 0.577, 0.9268], ["O", 0.3622, 0.9677, 0.816], ["O", 0.8313, 0.1721, 0.961], ["Ti", 0.6737, 0.7244, 0.6594], ["Ti", 0.3153, 0.816, 0.6429], ["O", 0.3837, 0.1783, 0.9628], ["Ti", 0.863, 0.542, 0.6544], ["Ti", 0.1574, 0.1581, 0.6575], ["O", 0.4908, 0.6117, 0.6759], ["Ti", 0.2541, 0.0302, 0.888], ["O", 0.4495, 0.4657, 0.8506], ["O", 0.6086, 0.9323, 0.8033], ["O", 0.3016, 0.2215, 0.886], ["O", 0.9694, 0.4449, 0.7938], ["O", 0.53, 0.034, 0.9599], ["O", 0.2559, 0.5698, 0.6822], ["Ta", 0.5227, 0.1914, 0.9389], ["O", 0.8391, 0.499, 0.9174], ["O", 0.3696, 0.8444, 0.6788], ["O", 0.9097, 0.4101, 0.8554], ["O", 0.3014, 0.8876, 0.8719], ["Ti", 0.843, 0.6676, 0.811], ["O", 0.585, 0.3328, 0.8679], ["O", 0.1989, 0.3557, 0.9627], ["Ti", 0.8313, 0.0885, 0.8513], ["O", 0.6454, 0.7767, 0.6267], ["O", 0.7836, 0.6267, 0.9618], ["O", 0.0076, 0.1454, 0.6725]]}, "definitions": "The barrier for holes is the channel's valence edge less the insulator's, and that for electrons is the insulator's conduction edge less the channel's. By our own rule, the glass's valence edge passes over one filled level for every 20 anions, which in oxides usually puts it 0.2 to 0.7 eV under the highest, and with nitrogen can put it further. Its conduction edge passes over up to as many empty levels that are spread over fewer than ten atoms.", "run_times": ["r²SCAN and HSE06 on the channel's crystal (4 atoms): 11 s on 16 vCPUs (Intel Xeon).", "melt, quench and vibrations of the glass with PET-MAD, 6 runs (107 atoms): 2,342 to 2,543 s each on 4 vCPUs (AMD EPYC).", "r²SCAN relaxation of the glass in the DFT code, 6 runs (107 atoms): 296 to 766 s each on 16 vCPUs (AMD EPYC).", "levels of the glass in the DFT code, once with HSE06 and twice with dielectric-dependent PBE0, 6 runs (107 atoms): 340 to 568 s each on 16 vCPUs (AMD EPYC, Intel Xeon).", "melt and quench of the insulator on the channel with PET-MAD, 10 runs (287 atoms): 1,378 to 2,282 s each on 16 vCPUs (AMD EPYC).", "r²SCAN relaxation of the stack in the DFT code, 10 runs (377 atoms): 368 to 902 s each on 16 vCPUs (AMD EPYC, Intel Xeon)."]}